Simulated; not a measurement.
{"formula": "ScSiSe3", "space_group": "R-3", "property": "relaxed structure and formation energy", "method": {"name": "r²SCAN+rVV10", "program": "dft", "known_error": "On layered crystals in our tests, it missed measured formation enthalpies by 0.08 eV per atom and volumes by 1.9% on average. Its competing phases and elements may have used one too. Put on one zero, their energies agreed within 0.13 meV per atom in nine of ten, but about one magnetic run in fifty ended in another state."}, "notes": ["A learned potential took the relaxation's first steps, and DFT finished it. No distortion of lower symmetry was looked for, except any that an order of spins or orbitals brings, so the crystal may be unstable against one.", "The hull is built from a list of measured and predicted phases of these elements, in the same method. Most of those were relaxed by a learned potential and then loosely by DFT, which in a few left the potential's cell as it was.", "In our tests the cohesive energies of 22 transition metals missed by 0.4 eV per atom on average, and a compound carries its elements' errors in proportion.", "The formation energy is relative to hcp Sc (ferromagnetic in r²SCAN+rVV10, unlike the real metal; the moments lower that metal by about 40 meV per Sc atom), diamond Si and trigonal Se.", "Our list of phases has no other structure of this formula, so none was compared.", "The gap in r²SCAN+rVV10 is typically 20 to 30% too narrow, by our tests."], "values": {"formation_energy_eV_per_atom": -1.216, "energy_above_hull_meV_per_atom": 0, "cohesive_energy_eV_per_atom": 4.64, "band_gap_eV": 1.46, "gap_is_direct": false, "least_direct_gap_eV": 1.58, "density_g_per_cm3": 4.24, "volume_Å3_per_atom": 24.31, "magnetic_order": "none", "dimensions_of_bonding": 2, "is_polar": false, "nearest_neighbours_Å": {"Si–Si": 2.25, "Si–Se": 2.29, "Sc–Se": 2.74}, "neighbours": {"Sc": "6 Se at 2.74 Å [ScSe₆ octahedron, angles 85 to 96°]", "Si": "1 Si at 2.25 Å and 3 Se at 2.29 Å [SiSe₃, with angles of 114°]", "Se": "1 Si at 2.29 Å and 2 Sc at 2.74 Å"}, "shortest_distances_of_other_pairs_Å": {"Sc–Sc": 3.75, "Sc–Si": 3.91}, "lowest_mixture_of_other_formulas": [{"formula": "Sc2Se3", "space_group": "Fddd", "share_of_atoms": 0.5, "formation_energy_eV_per_atom": -1.976, "structure_is_from": "the Materials Project"}, {"formula": "SiSe2", "space_group": "P2_1/c", "share_of_atoms": 0.45, "formation_energy_eV_per_atom": -0.504, "structure_is_by_analogy": true}, {"formula": "Si", "share_of_atoms": 0.05}], "energy_above_that_mixture_meV_per_atom": -1}, "structure": {"cell": {"a": 6.492, "c": 19.977}, "sites": [["Sc", "6c", 0, 0, 0.1664], ["Si", "6c", 0, 0, 0.4437], ["Se", "18f", -0.0004, 0.34, 0.5857]], "relaxed_in": "r²SCAN+rVV10", "before_relaxation": {"source": "a guess, made by putting other elements into another crystal's structure, and relaxing or resizing it with learned potentials", "space_group": "R-3", "cell": {"a": 6.516, "c": 20.939}, "sites": [["Sc", "6c", 0, 0, 0.1668], ["Si", "6c", 0, 0, 0.4459], ["Se", "18f", 0, 0.3387, 0.5822]]}}, "notes_on_the_results": {"notes": ["Through its 6 Se, Sc shares edges with 3 Sc, and corners with 6 Si. Through its 3 Se, Si shares corners with 6 Sc.", "The strongest bonds, judged by their lengths, form layers, and the shortest contact between those is Se–Se at 3.88 Å.", "The SiSe₂ in the mixture lies 15 meV per atom below a measured form, which is in space group Ibam (COD 2107125).", "The relaxed crystal is itself among the listed phases, one built by analogy with a form of CrSiTe₃.", "No moments survive from a start with parallel spins.", "The band gap is indirect, from the zone-boundary point k = (0, 0.5, 1) to a point near k = (0.65, −0.33, 0.06). The least direct gap lies at a point near k = (0.69, −0.37, 0.14). Here k is in the reciprocal axes of the conventional cell."]}, "run_times": {"relaxation_and_ground_state": ["The learned potential PET-MAD, first guess at the structure, which DFT may not use (10 atoms): 16 s on 4 vCPUs (AMD EPYC).", "r²SCAN+rVV10 single point (10 atoms, 50 k-points, spin-polarised): 12 s on 4 vCPUs (AMD EPYC).", "r²SCAN+rVV10 relaxation, 2 runs (10 atoms): 8 s (50 k-points, 7 steps) and 9 s (196 k-points, 2 steps) on 16 vCPUs (AMD EPYC).", "r²SCAN+rVV10 single point with band energies, 2 runs (10 atoms, 50 k-points): 7 s (bands at 65 k-points) and 8 s (bands at 53 k-points) on 16 vCPUs (AMD EPYC).", "r²SCAN+rVV10 single point with band energies (10 atoms, 50 k-points, bands at 15 k-points): 10 s on 4 vCPUs (AMD EPYC).", "Together these used 11 vCPU-minutes."]}}